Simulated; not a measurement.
{"formula": "Ti6InSn", "space_group": "Pm-3", "property": "relaxed structure and formation energy", "method": {"name": "r²SCAN", "program": "dft", "known_error": "On alloys and other crystals with few anions or none in our tests, it missed measured formation enthalpies by 0.05 eV per atom and volumes by 1.5% on average. Its competing phases and elements may have used any of our builds. Put on one zero, their energies agreed within 0.13 meV per atom in nine of ten, but about one magnetic run in fifty ended in another state."}, "notes": ["A learned potential took the relaxation's first steps, and DFT finished it. No distortion of lower symmetry was looked for, except any that an order of spins or orbitals brings, so the crystal may be unstable against one.", "The values with spin–orbit coupling rest on a further run, with no atom moved and the spins started along c. All the others leave it out.", "The hull is built from a list of measured and predicted phases of these elements, in the same method. Most of those were relaxed by a learned potential and then loosely by DFT, which in a few left the potential's cell as it was.", "In our tests the cohesive energies of 22 transition metals missed by 0.4 eV per atom on average, and a compound carries its elements' errors in proportion.", "The states at the Fermi level are averaged over about 0.1 eV.", "r²SCAN puts grey tin, the reference for Sn, about 0.1 eV per atom too far below white tin, the metal (against the real difference in Mehl et al., arXiv:2010.07168). So a metal's formation energy can be about 0.1 eV too high for each Sn atom, as our fit to measured intermetallics also finds, with a wide scatter. That changes its energy above the hull only where elemental Sn is a competing phase.", "r²SCAN can give a metal moments that are too large, or that the real one lacks, and can choose the wrong order."], "structure": {"cell": {"a": 5.277}, "sites": [["Ti", "6f", 0.2502, 0, 0.5], ["In", "1a", 0, 0, 0], ["Sn", "1b", 0.5, 0.5, 0.5]], "relaxed_in": "r²SCAN", "before_relaxation": {"source": "a calculated one from the Open Quantum Materials Database", "space_group": "Pm-3", "cell": {"a": 5.225}, "sites": [["Ti", "6f", 0.2495, 0, 0.5], ["In", "1a", 0, 0, 0], ["Sn", "1b", 0.5, 0.5, 0.5]]}}, "values": {"formation_energy_eV_per_atom": -0.263, "energy_above_hull_meV_per_atom": 7, "cohesive_energy_eV_per_atom": 4.48, "band_gap_eV": 0.0, "states_at_fermi_level_per_eV_per_atom": 0.76, "unenhanced_sommerfeld_coefficient_mJ_per_K2_per_mol_of_atoms": 1.8, "density_g_per_cm3": 5.89, "volume_Å3_per_atom": 18.37, "magnetic_order": "ferromagnetic", "kind_of_order_is_decided_in_this_method": true, "net_moment_μB_per_formula_unit": 6.97, "formation_energy_with_spin_orbit_eV_per_atom": -0.265, "band_gap_with_spin_orbit_eV": 0.0, "states_at_fermi_level_with_spin_orbit_per_eV_per_atom": 0.71, "dimensions_of_bonding": 3, "is_polar": false, "nearest_neighbours_Å": {"Ti–Ti": 2.64, "Ti–In": 2.95, "Ti–Sn": 2.95}, "neighbours": {"Ti": "10 Ti (2 at 2.64 and 8 at 3.23 Å), 2 Sn at 2.95 Å and 2 In at 2.95 Å", "In": "12 Ti at 2.95 Å [icosahedron]", "Sn": "12 Ti at 2.95 Å [icosahedron]"}, "lowest_mixture_of_other_formulas": [{"formula": "Ti3In", "space_group": "I4/mmm", "share_of_atoms": 0.5, "formation_energy_eV_per_atom": -0.197, "structure_is_from": "the Materials Project"}, {"formula": "Ti3Sn", "space_group": "Pm-3n", "share_of_atoms": 0.5, "formation_energy_eV_per_atom": -0.344, "structure_is_by_analogy": true}], "energy_above_that_mixture_meV_per_atom": 7}, "notes_on_the_results": {"notes": ["The formation energy is relative to ω-Ti (lower in r²SCAN than its usual form), tetragonal In and grey Sn.", "Another structure of this formula, one from OQMD in space group P-6m2, lies 3 meV per atom above the crystal, which counts as a tie, and has nearly the same volume."]}, "run_times": {"relaxation_and_ground_state": ["The learned potential PET-MAD, first guess at the structure, which DFT may not use (8 atoms): 12 s on 4 vCPUs (Intel Xeon).", "r²SCAN single point, 13 runs (8 atoms): from 9 s (250 k-points, light settings) to 73 s (250 k-points, spin-polarised, light settings) on 4 vCPUs (Intel Xeon), summing to 5.9 min.", "r²SCAN single point, 7 runs (16 atoms, spin-polarised): from 5 s (5×5×5 k-mesh, light settings) to 41 s (432 k-points) on 16 vCPUs, summing to 2.2 min.", "r²SCAN relaxation, 3 runs (spin-polarised): from 11 s (8 atoms, 250 k-points, 5 steps) to 25 s (16 atoms, 128 k-points, 5 steps) on 16 vCPUs, summing to 55 s.", "r²SCAN single point with band energies, 2 runs (8 atoms, 864 k-points, bands at 100 k-points, spin-polarised): 8 to 14 s each on 16 vCPUs.", "r²SCAN single point with density of states, 2 runs (8 atoms, 128 k-points, 1,024-point k-mesh for the density of states, spin-polarised): 16 to 21 s each on 4 vCPUs (Intel Xeon).", "r²SCAN+SOC single point with density of states (8 atoms, 128 k-points, 1,024-point k-mesh for the density of states): 20 s on 16 vCPUs (AMD EPYC).", "Together these used 88 vCPU-minutes."]}}